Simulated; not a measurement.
{"formula": "Ta4AuSiC2", "space_group": "P-6m2", "property": "orbital make-up of the electronic states", "method": {"name": "r²SCAN, with Löwdin's projections of the states", "program": "our DFT code", "known_error": "In our tests on 61 crystals, our DFT code and VASP agreed within 0.05 eV on a centre and 1 point on a share nine times in ten, but another choice of orbitals often changes a share by 10 to 60% of itself, and typically moves a centre by 0.1 eV, or by 0.3 for an early metal's d and 0.7 for a metal's p."}, "notes": ["Our DFT code projects the states on free atoms' orbitals, made orthogonal by Löwdin's method, and our own script averages over energy, so counts and shares are approximate.", "A shell's centre is the mean energy of the middle 80% of its filled states, over all its element's atoms, and its marks are the means around their 10% and 90% points. Its count includes its share of the bonds, so a formally empty shell has one too.", "Energies are from the Fermi level, and states are counted down to −12 eV, or −17 for Ta 5d, Si 3p and C 2p. A shell may have gaps between its marks, so its centre is a mean and needn't be a level. Weight in a distant band can pull a mark far out, and the centre too.", "Densities of states are of both spins, and are converged to about 5%, except beside narrow peaks and in dips. Those at the Fermi level are averaged over about 0.1 eV, so beside a steep edge they take in its tail.", "The rest of the states lies in shells that aren't named, such as most elements' outer s, or in no orbital, as between the atoms. Most metals' empty p shells aren't projected on, so their neighbours' counts and shares take in part of that weight.", "These states are calculated without spin–orbit coupling, which would split Au 5d and Ta 5d."], "structure": {"cell": {"a": 3.201, "c": 12.862}, "sites": [["Ta", "2g", 0, 0, 0.3545], ["Ta", "2h", "1/3", "2/3", 0.1717], ["Au", "1a", 0, 0, 0], ["Si", "1d", "1/3", "2/3", 0.5], ["C", "2i", "2/3", "1/3", 0.2602]], "relaxed_in": "r²SCAN", "starting_structure": "a calculated one from the Open Quantum Materials Database"}, "values": {"filled_shells": {"Ta 5d": {"electrons_per_atom": 3.9, "centre_eV": -3.68, "lower_mark_eV": null, "upper_mark_eV": -0.7}, "Au 5d": {"electrons_per_atom": 9.5, "centre_eV": -4.99, "lower_mark_eV": -6.1, "upper_mark_eV": -3.2}, "Si 3p": {"electrons_per_atom": 2.9, "centre_eV": -3.57, "lower_mark_eV": -7.3, "upper_mark_eV": -0.9}, "C 2p": {"electrons_per_atom": 3.3, "centre_eV": -5.18, "lower_mark_eV": -7.1, "upper_mark_eV": -3.4}}, "states_at_the_fermi_level_per_eV_per_atom": 0.37, "mean_states_per_eV_per_atom_in_ranges_from_the_fermi_level": {"−1.5 to 0 eV": 0.43, "−0.3 to 0 eV": 0.41, "0 to 0.3 eV": 0.41, "0 to 1.5 eV": 0.41}, "shares_at_the_fermi_level_percent": {"Ta 5d": 62, "Si 3p": 14, "C 2p": 8, "Au 5d": 6, "the rest": 11}, "states_at_the_fermi_level_per_eV_per_atom_of_its_element": {"Ta 5d": 0.46, "Au 5d": 0.17, "Si 3p": 0.4, "C 2p": 0.12}}, "ground_state": {"method": "r²SCAN", "program": "our DFT code", "energy_above_hull_meV_per_atom": 91, "magnetic_order": "none"}, "notes_on_the_results": {"notes": ["Part of Ta 5d lies far down, among the s bands, which pull its lower mark down to −8.6 eV, so that isn't given as a value.", "Within 1.5 eV of the Fermi level the density of states, per eV and atom and averaged over about 0.1 eV, is highest (0.64) at −1.40 eV. Within 1.5 eV of the Fermi level it is lowest (0.31) at +0.45 eV."]}, "run_times": {"this_property": ["Our DFT code, r²SCAN single point with density of states (8 atoms, 507 k-points, 2,880-point k-mesh for the density of states): 84 s on 4 vCPUs (Intel Xeon)."]}}